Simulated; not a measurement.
{"formula": "CoPd3Zn4", "space_group": "P4/mmm", "property": "electric field gradients and quadrupole couplings", "method": {"name": "r²SCAN", "program": "our DFT code", "known_error": "In our tests on 74 crystals, none a known magnet or with a U, 83 quadrupole couplings lay typically 10% from the measured ones, but small ones can be far off, and in four salts with nearly degenerate d orbitals Fe's Mössbauer splittings were mostly 1.6 to 3 times too large."}, "notes": ["The gradients are for atoms at rest. Vzz is the tensor's principal value of largest size. A coupling is the size of eQVzz/h, for the isotope's tabulated quadrupole moment Q (Stone, IAEA, INDC(NDS)-0833, 2021). A site's number counts its element's sites in the structure's order.", "The gradients are those of the magnetic state, whose order, uneven filling of the orbitals or slight distortion can give a site a gradient or an asymmetry that the structure's symmetry forbids. Where it makes a site's atoms differ, the largest is given. An NQR line leaves out the hyperfine field of that order, which would split it.", "The remaining notes are on the crystal's structure and ground state.", "r²SCAN puts the magnetic metals Cr, Fe and Co too low in energy beside many of their compounds, so one that has been made can seem unstable, most of all where that element is among its competing phases.", "r²SCAN can give a metal moments that are too large, or that the real one lacks, and can choose the wrong order."], "caution": "Some of these results are doubtful; see the notes after them.", "values": {"sites": {"Co": {"Vzz_1e21_V_per_m2": -0.76, "asymmetry": 0.0, "Vzz_axis": "along c", "isotope": "59Co", "quadrupole_coupling_size_MHz": 7.71, "highest_NQR_line_MHz": 1.65}, "Pd1": {"Vzz_1e21_V_per_m2": 4.68, "asymmetry": 0.0, "isotope": "105Pd", "quadrupole_coupling_size_MHz": 74.7, "highest_NQR_line_MHz": 22.4}, "Pd2": {"Vzz_1e21_V_per_m2": 4.08, "asymmetry": 0.0, "isotope": "105Pd", "quadrupole_coupling_size_MHz": 65.1, "highest_NQR_line_MHz": 19.5}, "Zn1": {"Vzz_1e21_V_per_m2": -1.51, "asymmetry": 0.0, "isotope": "67Zn", "quadrupole_coupling_size_MHz": 4.45, "highest_NQR_line_MHz": 1.34}, "Zn2": {"Vzz_1e21_V_per_m2": -1.52, "asymmetry": 0.0, "isotope": "67Zn", "quadrupole_coupling_size_MHz": 4.47, "highest_NQR_line_MHz": 1.34}}}, "structure": {"cell": {"a": 2.879, "c": 13.052}, "sites": [["Co", "1a", 0, 0, 0], ["Pd", "1b", 0, 0, 0.5], ["Pd", "2g", 0, 0, 0.244], ["Zn", "2h", 0.5, 0.5, 0.1168], ["Zn", "2h", 0.5, 0.5, 0.3718]], "relaxed_in": "r²SCAN", "starting_structure": "a calculated one from the Alexandria database"}, "ground_state": {"method": "r²SCAN", "program": "our DFT code", "energy_above_hull_meV_per_atom": 43, "magnetic_order": "antiferromagnetic"}, "notes_on_the_results": {"notes": ["At Co, a coarser mesh of k-points changes the gradient by 7%.", "By Löwdin's projections, Co's d orbitals hold 7.93 electrons, and dxy + dx²−y² − (dxz + dyz)/2 − dz² is −0.10, with z along the axis of Vzz. These counts move charge from anions to cations, so they compare only between sites with like neighbours, and to about 0.03 electron. A positive imbalance makes Vzz more positive, but uneven p orbitals, which aren't counted, often outweigh it.", "The gradient at Pd1 and Pd2 is what is left of large parts that cancel. In our repeats of gradients over 0.3 × 10²¹ V/m² that passed our other checks, our DFT code's and VASP's sizes differed by over a quarter at 3 of 36 sites of Pd and 12 of 55 of Pt.", "At Pd1, Pd2, Zn1 and Zn2, a coarser mesh of k-points may change the gradient by up to a quarter, or by 0.04 × 10²¹ V/m² where it is small."]}, "run_times": {"this_property": ["Our DFT code, r²SCAN single point with electric field gradients, 2 runs (16 atoms, spin-polarised): 44 s (392 k-points) and 77 s (968 k-points) on 16 vCPUs (AMD EPYC).", "Our DFT code, r²SCAN single point (16 atoms, 576 k-points, spin-polarised): 62 s on 16 vCPUs (AMD EPYC).", "Together these used 49 vCPU-minutes."]}}